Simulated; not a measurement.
{"formula": "FrZnNiF6", "space_group": "Imma", "property": "relaxed structure and formation energy", "method": {"name": "r²SCAN+U (U = 2.4 eV on Ni)", "program": "dft", "known_error": "On oxides and halides with a U in our tests, it missed measured formation enthalpies by 0.03 eV per atom and volumes by 1% on average."}, "notes": ["DFT took every step of the relaxation. No distortion of lower symmetry was looked for, except any that an order of spins or orbitals brings, so the crystal may be unstable against one.", "The values with spin–orbit coupling rest on a further run, with no atom moved and the spins started along c. All the others leave it out.", "The hull is built from a list of measured and predicted phases of these elements, in the same method. Most of those were relaxed by a learned potential and then loosely by DFT, which in a few left the potential's cell as it was.", "The energies of the metals with a U, and of O₂, F₂ and Cl₂, each have a shift that is fitted to measured formation enthalpies.", "In our tests on fluorides of Cr and Co, the method favoured the metal's higher valence by about 0.2 eV per metal atom, which bears on the energy above the hull.", "A label such as F1 counts that element's sites, in the structure's order.", "Our list of phases has no other structure of this formula, so none was compared.", "Nearly all the compounds of Fr from which the hull is built are copies of like elements' compounds, so a missing competing phase is likelier than usual.", "Francium has no stable isotope, so this crystal is radioactive.", "Its gap is called direct or indirect in the zone of the magnetic cell, which is twice as large as the crystal's primitive cell and folds its bands.", "In our tests on five chlorides and bromides, the gap in r²SCAN with a U was up to 1.5 eV too narrow. We have tested no fluoride, whose gap may be several eV too narrow.", "r²SCAN+U can choose the wrong magnetic order, or give one to a crystal that really has none."], "caution": "Some of these results are doubtful; see the notes after them.", "values": {"formation_energy_eV_per_atom": -2.446, "energy_above_hull_meV_per_atom": 1, "band_gap_eV": 1.11, "gap_is_direct": false, "least_direct_gap_eV": 1.13, "density_g_per_cm3": 5.65, "volume_Å3_per_atom": 15.06, "magnetic_order": "antiferromagnetic", "kind_of_order_is_decided_in_this_method": true, "net_moment_μB_per_formula_unit": 0.0, "formation_energy_with_spin_orbit_eV_per_atom": -2.445, "band_gap_with_spin_orbit_eV": 1.11, "dimensions_of_bonding": 3, "is_polar": false, "nearest_neighbours_Å": {"Ni–F": 1.83, "Zn–F": 1.94, "Fr–F": 3.08}, "neighbours": {"Fr": "18 F (6 at 3.08 to 3.20 and 12 at 3.63 to 3.77 Å)", "Zn": "6 F (2 at 1.94 and 4 at 2.04 Å) [ZnF₆ octahedron, angles 86 to 94°]", "Ni": "6 F (4 at 1.83 and 2 at 1.98 Å) [NiF₆ octahedron]", "F1": "2 Zn at 1.94 Å (134° apart) and 1 Fr at 3.08 Å", "F2": "2 Ni at 1.98 Å (142° apart) and 3 Fr (1 at 3.11 and 2 at 3.63 Å)", "F3": "1 Ni at 1.83 Å, 1 Zn at 2.04 Å (Ni–F–Zn 139°) and 3 Fr (1 at 3.20, 1 at 3.63 and 1 at 3.71 Å)"}, "shortest_distances_of_other_pairs_Å": {"Zn–Zn": 3.58, "Zn–Ni": 3.62, "Ni–Ni": 3.74}, "lowest_mixture_of_other_formulas": [{"formula": "ZnF2", "space_group": "P4_2/mnm", "share_of_atoms": 0.333, "formation_energy_eV_per_atom": -2.605, "structure_is_from": "the Materials Project"}, {"formula": "Fr2NiF6", "space_group": "Fm-3m", "share_of_atoms": 0.333, "formation_energy_eV_per_atom": -2.384, "structure_is_by_analogy": true}, {"formula": "FrNi2F6", "space_group": "Fd-3m", "share_of_atoms": 0.333, "formation_energy_eV_per_atom": -2.351, "structure_is_by_analogy": true}], "energy_above_that_mixture_meV_per_atom": 1}, "structure": {"cell": {"a": 7.151, "b": 7.479, "c": 10.137}, "sites": [["Fr", "4e", 0, 0.25, 0.6287], ["Zn", "4c", 0.25, 0.25, 0.25], ["Ni", "4a", 0, 0, 0], ["F", "4e", 0, 0.25, 0.3252], ["F", "4e", 0, 0.25, 0.9358], ["F", "16j", 0.1821, 0.0505, 0.1207]], "relaxed_in": "r²SCAN+U (U = 2.4 eV on Ni)", "before_relaxation": {"source": "a guess, made by putting other elements into another crystal's structure, with its cell estimated from like compounds, by learned potentials and a fit to DFT's volumes", "space_group": "Imma", "cell": {"a": 7.225, "b": 7.363, "c": 10.326}, "sites": [["Fr", "4e", 0, 0.25, 0.6294], ["Zn", "4c", 0.25, 0.25, 0.25], ["Ni", "4a", 0, 0, 0], ["F", "4e", 0, 0.25, 0.3295], ["F", "4e", 0, 0.25, 0.9393], ["F", "16j", 0.1844, 0.0469, 0.1226]]}}, "notes_on_the_results": {"notes": ["Through its 6 F, Zn shares corners with 2 Zn (Zn–F–Zn 134°) and 4 Ni. Through its 6 F, Ni shares corners with 4 Zn and 2 Ni (Ni–F–Ni 142°). That count leaves out Fr.", "The formation energy is relative to bcc Fr (a calculated form, as the solid has never been made), hcp Zn, Ni's fitted energy and F₂'s fitted energy.", "The relaxed crystal is itself among the listed phases, one built by analogy with a form of CsZnNiF₆.", "Occupations of the d shells' natural orbitals, out of 1 for each spin, with U = 2.4 eV on Ni: Ni, majority 1.00 × 3, 0.99, 0.49 and minority 1.00 × 3, 0.29, 0.20.", "The electrons with a U may settle in several states, and this is the lowest that a search found in this cell."]}, "run_times": {"relaxation_and_ground_state": ["r²SCAN+U single point, 9 runs: from 34 s (18 atoms, 72 k-points, light settings) to 1.8 min (18 atoms, 45 k-points, spin-polarised) on 4 vCPUs (Intel Xeon), summing to 10 min.", "r²SCAN+U single point, 12 runs (spin-polarised): from 18 s (18 atoms, 72 k-points, light settings) to 2.1 min (72 atoms, 16 k-points, light settings) on 16 vCPUs (Intel Xeon), summing to 9.6 min.", "r²SCAN+U search for the lowest filling of the orbitals, 3 runs (spin-polarised, light settings): from 37 s (36 atoms, 4 k-points) to 11 min (18 atoms, 2×2×2 k-mesh) on 4 vCPUs (Intel Xeon), summing to 15 min.", "r²SCAN+U relaxation, 2 runs (spin-polarised): 3.1 min (18 atoms, 5×5×5 k-mesh, 8 steps) and 5.5 min (36 atoms, 24 k-points, 6 steps) on 16 vCPUs (Intel Xeon).", "r²SCAN+U single point with band energies, 4 runs (36 atoms, spin-polarised): from 43 s (18 k-points, bands at 15 k-points) to 94 s (72 k-points, bands at 12 k-points) on 16 vCPUs (Intel Xeon), summing to 5.2 min.", "r²SCAN+U+SOC single point with band energies (36 atoms, 18 k-points, bands at 15 k-points): 15 min on 16 vCPUs (Intel Xeon).", "Together these used 12 vCPU-hours."]}}